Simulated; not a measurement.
{"formula": "Ru2WAl", "space_group": "P4/mmm", "property": "electric field gradients and quadrupole couplings", "method": {"name": "r²SCAN", "program": "dft", "known_error": "In our tests on 74 crystals, 83 quadrupole couplings of various elements lay typically 10% from the measured ones, and within 25% four times in five, though small ones can be far off."}, "notes": ["The gradients are for atoms at rest. Vzz is the tensor's principal value of largest size. A coupling is the size of eQVzz/h, for the isotope's tabulated quadrupole moment Q (Stone, IAEA, INDC(NDS)-0833, 2021).", "Spin–orbit coupling is left out, which can move the gradients at and beside W. In our tests it moved some heavy elements' by next to nothing, and Bi's in Bi₂Se₃ by over half.", "We haven't compared a gradient at W with measurement, so the known error doesn't cover it."], "caution": "Some of these results are doubtful; see the notes after them.", "values": {"sites": {"Ru": {"Vzz_1e21_V_per_m2": 2.95, "asymmetry": 0.0, "isotope": "101Ru", "quadrupole_coupling_size_MHz": 32.9, "highest_NQR_line_MHz": 9.86}, "W": {"Vzz_1e21_V_per_m2": 11.6, "asymmetry": 0.0}, "Al": {"Vzz_1e21_V_per_m2": -0.49, "asymmetry": 0.0, "Vzz_axis": "along c", "isotope": "27Al", "quadrupole_coupling_size_MHz": 1.72, "highest_NQR_line_MHz": 0.516}}}, "structure": {"cell": {"a": 2.983, "c": 6.272}, "sites": [["Ru", "2g", 0, 0, 0.2608], ["W", "1c", 0.5, 0.5, 0], ["Al", "1d", 0.5, 0.5, 0.5]], "relaxed_in": "r²SCAN", "starting_structure": "a calculated one from the Alexandria database"}, "ground_state": {"method": "r²SCAN", "program": "dft", "energy_above_hull_meV_per_atom": 45, "magnetic_order": "none"}, "notes_on_the_results": {"notes": ["By Löwdin's projections, Al's p orbital along the axis of Vzz holds 0.84 electrons, and the two across it 0.73 each on average. These counts move charge from anions to cations, so they compare only between sites with like neighbours, and to about 0.03 electron. In our tests an imbalance of under 0.2 electron followed the gradient poorly.", "At Ru and W, a coarser mesh of k-points may change the gradient by up to a quarter, or by 0.04 × 10²¹ V/m² where it is small."]}, "run_times": {"this_property": ["r²SCAN single point with electric field gradients (4 atoms, 17,496 k-points): 14 s on 16 vCPUs (AMD EPYC).", "r²SCAN single point with electric field gradients (4 atoms, 7,056 k-points): 16 s on 4 vCPUs (AMD EPYC).", "r²SCAN single point (4 atoms, 3,584 k-points): 13 s on 4 vCPUs (AMD EPYC).", "Together these used 5.7 vCPU-minutes."]}}